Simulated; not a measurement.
{"formula": "AgTeO3", "space_group": "P2_1/m", "property": "phonon spectrum", "method": {"name": "harmonic phonons by finite displacements in r²SCAN", "program": "The DFT code for the forces and phonopy 4.13 for the interpolation, with our own scripts for the force constants and sums", "known_error": "In our tests of r²SCAN on insulators without moments, the highest optical frequency at Γ, without any longitudinal shift, was typically 1.3% from the measured one (91 crystals) and the entropy at 298 K 1.2% (62), with nine in ten within about 6 and 4%, but one soft polar mode was 30% too low."}, "notes": ["The force constants are from frozen waves at 8 distinct wavevectors, on a superlattice that is at least 10 Å across.", "The LO–TO splitting is from Born charges and ε∞ found by perturbation theory with r²SCAN.", "The optical frequencies at Γ are without the shift of the longitudinal modes.", "The sums over the modes are given whether or not the crystal survives to each temperature, and leave out anharmonicity and thermal expansion.", "An instability between the calculated wavevectors could be missed, as could a weak one to a uniform strain.", "The Debye temperature is that of a Debye spectrum with the same mean frequency, and can lie far from the usual one, which rests on the sound waves.", "The dispersion's lines are in the reciprocal axes of the conventional cell, and run from Γ up to the wave that doubles the primitive cell. A point with * is interpolated, which is least sure for the lowest branches, and can make a real mode imaginary. At ζ = 0 the longitudinal modes have their shift for that direction.", "Wavevectors q are in the reciprocal axes of the conventional cell.", "The values leave out spin–orbit coupling.", "The remaining notes are on the crystal's structure and ground state.", "r²SCAN puts Cu's and Ag's filled d levels too high, so such a compound's gap is typically 0.8 to 1.5 eV too narrow, and can close."], "caution": "Some of these results are doubtful; see the notes after them.", "structure": {"cell": {"a": 5.484, "b": 7.414, "c": 6.94, "beta": 101.42}, "sites": [["Ag", "2a", 0, 0, 0], ["Ag", "2e", 0.4301, 0.25, 0.1775], ["Te", "2c", 0, 0, 0.5], ["Te", "2e", 0.5171, 0.25, 0.6816], ["O", "2e", 0.6614, 0.25, 0.9448], ["O", "2e", 0.9021, 0.25, 0.4367], ["O", "4f", 0.2271, 0.0108, 0.3253], ["O", "4f", 0.2626, 0.0639, 0.7224]], "relaxed_in": "r²SCAN", "starting_structure": "a calculated one from the Materials Project"}, "values": {"has_imaginary_modes": null, "highest_frequency_cm-1": 765, "optical_frequencies_at_gamma_cm-1": [16, 29, 47, 53, 54, 54, 62, 65, 81, 89, 101, 106, 107, 124, 144, 148, 151, 159, 164, 180, 184, 187, 209, 236, 243, 250, 266, 277, 284, 291, 305, 315, 327, 334, 337, 348, 352, 386, 388, 406, 412, 462, 482, 496, 513, 552, 557, 574, 578, 608, 627, 656, 675, 684, 749, 753, 760], "highest_longitudinal_frequency_at_gamma_cm-1": 765, "frequencies_at_zone_boundary_cm-1": {"q = (1/2, 0, 0)": [9, 22, 43, 45, 50, 52, 54, 56, 69, 72, 72, 83, 91, 99, 105, 113, 128, 140, 154, 160, 161, 176, 182, 184, 190, 231, 232, 236, 240, 262, 267, 284, 294, 294, 309, 319, 324, 337, 345, 368, 393, 397, 438, 456, 462, 474, 495, 506, 550, 575, 577, 614, 619, 634, 674, 681, 686, 749, 754, 756], "q = (1/2, 0, 1/2)": [12, 25, 49, 49, 49, 55, 59, 59, 65, 66, 69, 88, 101, 106, 115, 124, 124, 149, 152, 160, 163, 174, 186, 187, 192, 211, 227, 234, 244, 262, 266, 280, 298, 309, 313, 316, 322, 330, 340, 377, 390, 398, 428, 443, 469, 474, 493, 518, 556, 572, 579, 614, 631, 635, 660, 675, 686, 748, 754, 758], "q = (0, 0, 1/2)": [14, 22, 33, 42, 51, 52, 53, 60, 61, 66, 82, 86, 87, 103, 104, 109, 130, 132, 145, 158, 161, 167, 172, 176, 184, 223, 237, 238, 252, 265, 282, 293, 295, 297, 311, 324, 326, 338, 349, 363, 388, 390, 412, 414, 461, 490, 502, 527, 552, 566, 575, 577, 602, 625, 680, 684, 693, 751, 758, 764], "q = (1/2, 1/2, 1/2)": [19, 19, 51, 51, 53, 53, 62, 62, 73, 73, 86, 86, 116, 116, 118, 118, 126, 126, 134, 134, 156, 156, 188, 188, 199, 199, 234, 234, 245, 245, 291, 291, 300, 300, 326, 326, 347, 347, 359, 359, 368, 368, 418, 418, 478, 478, 501, 501, 572, 572, 601, 601, 631, 631, 642, 642, 739, 739, 754, 754], "q = (1/2, 1/2, 0)": [19, 19, 46, 46, 52, 52, 62, 62, 68, 68, 75, 75, 96, 96, 124, 124, 131, 131, 143, 143, 147, 147, 185, 185, 206, 206, 237, 237, 240, 240, 281, 281, 312, 312, 326, 326, 342, 342, 360, 360, 369, 369, 425, 425, 478, 478, 493, 493, 571, 571, 602, 602, 624, 624, 650, 650, 743, 743, 751, 751], "q = (0, 1/2, 1/2)": [21, 21, 48, 48, 54, 54, 61, 61, 66, 66, 73, 73, 100, 100, 120, 120, 135, 135, 158, 158, 167, 167, 176, 176, 198, 198, 235, 235, 251, 251, 285, 285, 311, 311, 321, 321, 344, 344, 369, 369, 395, 395, 397, 397, 482, 482, 508, 508, 565, 565, 597, 597, 609, 609, 657, 657, 740, 740, 758, 758], "q = (0, 1/2, 0)": [23, 23, 40, 40, 48, 48, 62, 62, 63, 63, 66, 66, 94, 94, 108, 108, 144, 144, 157, 157, 167, 167, 178, 178, 205, 205, 237, 237, 254, 254, 273, 273, 319, 319, 327, 327, 341, 341, 369, 369, 392, 392, 408, 408, 481, 481, 507, 507, 558, 558, 605, 605, 619, 619, 649, 649, 749, 749, 753, 753]}, "dispersion_cm-1": {"(ζ, 0, 0)": {"ζ = 0": [0, 0, 0, 19, 29, 47, 53, 54, 57, 63, 65, 81, 89, 102, 106, 107, 124, 143, 148, 151, 164, 167, 184, 187, 209, 214, 236, 245, 250, 266, 277, 286, 291, 305, 323, 327, 337, 344, 348, 367, 386, 406, 412, 456, 462, 482, 496, 514, 552, 557, 574, 578, 627, 656, 675, 684, 685, 749, 754, 760], "ζ = 1/4*": [15, 23, 30, 40, 46, 50, 54, 58, 58, 64, 68, 84, 88, 98, 105, 115, 118, 142, 155, 159, 161, 171, 181, 185, 200, 223, 231, 243, 246, 269, 269, 290, 291, 302, 319, 319, 329, 341, 345, 366, 390, 401, 426, 457, 463, 477, 498, 508, 551, 575, 575, 578, 631, 648, 674, 682, 685, 751, 753, 758], "ζ = 1/2": [9, 22, 43, 45, 50, 52, 54, 56, 69, 72, 72, 83, 91, 99, 105, 113, 128, 140, 154, 160, 161, 176, 182, 184, 190, 231, 232, 236, 240, 262, 267, 284, 294, 294, 309, 319, 324, 337, 345, 368, 393, 397, 438, 456, 462, 474, 495, 506, 550, 575, 577, 614, 619, 634, 674, 681, 686, 749, 754, 756]}, "(0, ζ, 0)": {"ζ = 0": [0, 0, 0, 16, 35, 47, 53, 54, 54, 62, 68, 81, 89, 101, 107, 119, 124, 143, 151, 152, 159, 164, 180, 184, 189, 209, 243, 250, 262, 269, 277, 284, 305, 315, 327, 333, 337, 344, 352, 386, 388, 390, 406, 412, 462, 496, 507, 513, 552, 557, 578, 608, 615, 628, 656, 675, 729, 749, 753, 760], "ζ = 1/4*": [17, 21, 28, 31, 45, 50, 53, 58, 60, 62, 72, 77, 88, 98, 101, 120, 133, 145, 150, 153, 156, 168, 181, 186, 192, 213, 230, 251, 258, 265, 267, 293, 297, 319, 328, 330, 339, 342, 366, 376, 386, 396, 404, 411, 469, 492, 507, 510, 556, 557, 585, 611, 614, 628, 654, 660, 739, 750, 752, 759], "ζ = 1/2": [23, 23, 40, 40, 48, 48, 62, 62, 63, 63, 66, 66, 94, 94, 108, 108, 144, 144, 157, 157, 167, 167, 178, 178, 205, 205, 237, 237, 254, 254, 273, 273, 319, 319, 327, 327, 341, 341, 369, 369, 392, 392, 408, 408, 481, 481, 507, 507, 558, 558, 605, 605, 619, 619, 649, 649, 749, 749, 753, 753]}, "(0, 0, ζ)": {"ζ = 0": [0, 0, 0, 16, 29, 47, 53, 54, 55, 65, 66, 81, 89, 102, 106, 107, 124, 143, 148, 159, 161, 164, 180, 184, 187, 209, 236, 244, 250, 266, 277, 286, 291, 305, 316, 327, 334, 337, 348, 360, 386, 389, 412, 417, 462, 482, 496, 536, 552, 557, 574, 578, 609, 627, 675, 684, 695, 749, 760, 765], "ζ = 1/4*": [14, 18, 26, 30, 49, 50, 54, 56, 57, 66, 66, 83, 88, 91, 105, 120, 129, 134, 148, 158, 162, 164, 178, 180, 183, 215, 236, 241, 252, 265, 282, 286, 291, 308, 310, 324, 330, 337, 349, 361, 387, 389, 412, 416, 461, 486, 499, 532, 552, 561, 574, 578, 606, 626, 677, 684, 694, 750, 759, 764], "ζ = 1/2": [14, 22, 33, 42, 51, 52, 53, 60, 61, 66, 82, 86, 87, 103, 104, 109, 130, 132, 145, 158, 161, 167, 172, 176, 184, 223, 237, 238, 252, 265, 282, 293, 295, 297, 311, 324, 326, 338, 349, 363, 388, 390, 412, 414, 461, 490, 502, 527, 552, 566, 575, 577, 602, 625, 680, 684, 693, 751, 758, 764]}}, "density_of_states": {"bin_width_cm-1": 40, "percent_of_modes": [4, 14, 8, 8, 7, 4, 6, 6, 7, 5, 3, 2, 4, 1, 5, 4, 3, 1, 6, 0]}, "mean_frequency_cm-1": 306, "mean_frequency_by_element_cm-1": {"Ag": 73, "Te": 209, "O": 416}, "debye_temperature_of_the_mean_frequency_K": 587, "widest_gap_cm-1": 14, "branch_groups": [{"branches": 48, "range_cm-1": [0, 536], "kinetic_energy_percent": {"O": 51, "Ag": 25, "Te": 24}}, {"branches": 12, "range_cm-1": [550, 765], "kinetic_energy_percent": {"O": 94}}], "zero_point_energy_meV_per_atom": 56.9, "vibrational_free_energy_meV_per_atom": {"50 K": 56, "100 K": 52, "200 K": 37, "298 K": 13, "600 K": -97, "1000 K": -300}, "vibrational_entropy_J_per_K_mol_atoms": {"50 K": 4.5, "100 K": 10.1, "200 K": 19.5, "298 K": 26.9, "600 K": 42.2, "1000 K": 54.5}, "isochoric_heat_capacity_J_per_K_mol_atoms": {"50 K": 5.9, "100 K": 10.6, "200 K": 16.8, "298 K": 20.0, "600 K": 23.4, "1000 K": 24.4}, "isochoric_specific_heat_at_298_K_J_per_g_K": 0.353, "mean_on_site_force_constant_N_per_m": {"Ag": 51, "Te": 516, "O": 198}, "rms_displacement_along_one_axis_at_298_K_Å": null, "rms_displacement_along_one_axis_at_0_K_Å": null, "rms_displacement_by_axis_at_298_K_Å": null}, "ground_state": {"method": "r²SCAN", "program": "dft", "energy_above_hull_meV_per_atom": 0, "magnetic_order": "none"}, "notes_on_the_results": {"notes": ["The zone's boundary is listed only where a wave doubles the cell. The softest mode there has 98% of its kinetic energy on Ag. Ag moves furthest.", "A mode at Γ or on the zone's boundary is too soft, beside the calculation's noise, to be sure of its frequency or that it's real, so the displacements are unsettled and may be far off, and the sums at 50 to 200 K are less sure than the rest."]}, "run_times": {"this_property": ["r²SCAN single point (20 atoms, 96 k-points): 45 s on 4 vCPUs (AMD EPYC).", "r²SCAN single point, 155 runs: from 17 s (20 atoms, 96 k-points) to 85 s (40 atoms, 48 k-points) on 16 vCPUs, summing to 1.8 h.", "r²SCAN DFPT permittivity and Born charges with their ground state (20 atoms, 60 k-points, further k-points of its own for the field's response): 48 s on 16 vCPUs (AMD EPYC).", "phonopy, phonon spectrum and thermal properties from given force constants (20 atoms): 13 s on 4 vCPUs (Intel Xeon).", "phonopy, phonon density of states from given force constants (20 atoms): 4 s on 4 vCPUs (Intel Xeon).", "phonopy, phonon dispersion from given force constants (20 atoms): 1 s on 4 vCPUs (Intel Xeon).", "Together these used 29 vCPU-hours."]}}